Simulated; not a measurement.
{"formula": "CaWN3", "space_group": "C2/m", "property": "refractive index and optical absorption", "method": {"name": "r²SCAN by independent particles, moved to HSE06's gap, without excitons, local fields, phonons or spin–orbit coupling", "program": "dft", "known_error": "In our tests on 54 crystals with direct gaps over 1.2 eV, it missed the refractive index measured below the gap by 3% on average, while Abbe numbers were about a quarter too high, and absorption near the edge was often only half the measured."}, "notes": ["If p, d or f levels of W form a band edge, spin–orbit coupling mixes them, which can brighten a weak or forbidden transition, though not one that parity forbids, and can shrink the spread between polarisations.", "The onsets share the error of HSE06's gap. In our tests on 150 semiconductors to which it gave 1 to 4 eV, HSE06 missed the measured gap by 0.3 eV on average, and was up to about 1 eV too narrow in ionic ones.", "Coordinates of k are in the reciprocal axes of the conventional cell."], "caution": "Some of these results are doubtful; see the notes after them.", "values": {"refractive_index_at_long_wavelengths": 2.76, "electronic_permittivity": 7.71, "refractive_index_at_589_nm": 3.1, "refractive_index_at_589_nm_by_polarisation": {"along b": 2.49, "at 31° from c": 2.75, "at 15° from a": 4.05}, "birefringence_at_long_wavelengths": 0.676, "birefringence_at_589_nm": 1.56, "abbe_number": null, "onset_of_direct_absorption_at_1_per_μm_eV": 1.54, "onset_above_band_gap_eV": 0.09, "onset_of_direct_absorption_at_10_per_μm_eV": 2.85, "direct_absorption_at_589_nm_per_μm": 7.8, "efficiency_of_an_ideal_solar_cell_0.5_μm_thick_by_direct_absorption_percent": 27.6}, "structure": {"cell": {"a": 14.426, "b": 3.618, "c": 5.778, "beta": 106.27}, "sites": [["Ca", "4i", 0.0897, 0, 0.291], ["W", "4i", 0.343, 0, 0.1253], ["N", "4i", 0.1918, 0, 0.0214], ["N", "4i", 0.3703, 0, 0.4443], ["N", "4i", 0.4656, 0, 0.0564]], "relaxed_in": "r²SCAN", "starting_structure": "a calculated one from the Materials Project"}, "ground_state": {"method": "r²SCAN", "program": "dft", "energy_above_hull_meV_per_atom": 103, "magnetic_order": "none"}, "notes_on_the_results": {"notes": ["Every transition is moved up by 0.55 eV, which makes the least direct gap 1.48 eV, as in HSE06. The band gap in HSE06 is 1.44 eV, and without phonons nothing is absorbed between the two.", "The transition across r²SCAN's least direct gap, at the zone-boundary point k = (1, 0, 0), is weak: its Kane energy 2|p|²/m is 0.15 eV, as a mean over polarisations. The first transition at that point whose mean Kane energy is 1 eV or more lies 1.37 eV higher.", "Some polarisation reaches 1 per μm at 1.48 eV, and at 2.54 eV all of them do, a spread of 1.05 eV. The first polarisation lies along b and the last at 36° from c, 90° apart.", "Up to 8 eV, the mean ε₂, smoothed by 0.1 eV, has peaks of 1.5 at 2.1 eV, 16 at 3.1 eV, 8.4 at 3.7 eV and 7.5 at 6.9 eV.", "Light of 589 nm lies above the direct gap, so the index there is the real part of a complex one, which we haven't tested and which can change fast with the wavelength. The mean index rises by 0.2437 from 656 to 486 nm, for an Abbe number of 8.6, which doesn't count, since the crystal absorbs at or near those wavelengths.", "The mean indices, the absorption, its onsets and the efficiency are from n and k averaged over the three principal polarisations, whose permittivities are the eigenvalues of the complex tensor. The electronic permittivity is the mean of those eigenvalues in the static limit, and so needn't be the mean index squared. At 589 nm the three polarisations have indices of 2.49, 2.75 and 4.05, and coefficients 4πk/λ of 21, 0.26 and 1.8 per μm. The onsets that are given for single polarisations are for linear ones, which needn't be these. Where the polarisations differ much, a real film or powder can be far from their mean, depending on its grains' size and orientation.", "Sunlight (AM1.5G) offers 31.1 mA/cm² above the band gap of 1.44 eV, of which a film 500 nm thick on a mirror, with no reflection at its front, absorbs 26.2. With only the radiative loss of a perfect absorber with that gap, a film's efficiency would be 27.6%.", "The remaining notes are on the crystal's structure and ground state.", "Another structure of this formula, one built by analogy with a form of SrWN₃, in space group P1, lies 15 meV per atom below the crystal.", "At its size, the gap in r²SCAN is typically 20 to 40% too narrow, by our tests, and can be under half the real one."]}, "run_times": {"this_property": ["HSE06 single point with band energies (10 atoms, 135 k-points, bands at 6 k-points): 20 s on 16 vCPUs (AMD EPYC).", "r²SCAN single point with independent-particle optics, 2 runs (10 atoms, 200 k-points): 19 s (1 k-point for the optics, 34 empty bands) and 7.2 min (52 empty bands, k·p interpolation between the k-points) on 4 vCPUs (AMD EPYC).", "Together these used 35 vCPU-minutes."]}}